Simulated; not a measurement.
{"formula": "Ti2GeC", "space_group": "P6_3/mmc", "property": "the elastic constants, and the bulk, shear and Young's moduli", "method": {"name": "small strains, starting from the crystal as relaxed in optB86b-vdW", "program": "VASP 6.6.1", "run_in": "optB86b-vdW", "as_run": ["VASP strained the relaxed crystal, in optB86b-vdW."], "in_general": "The cell is strained slightly along each independent direction, its atoms are relaxed, and the elastic constants are read from the stresses, in the ground state's own method and magnetic order. The moduli are Hill's means for a dense polycrystal at 0 K. They say how a perfect crystal gives at first, and nothing of when it yields or breaks. Our DFT code, VASP or ABINIT gives the forces and stresses, and our own scripts fit the constants to them. Outside our DFT code they also relax the atoms, and they correct VASP's stress for its cutoff."}, "notes": ["VASP strained the relaxed crystal, in optB86b-vdW."], "structure": {"cell": {"a": 3.075, "c": 12.902}, "sites": [["Ti", "4f", "1/3", "2/3", 0.5895], ["Ge", "2c", "1/3", "2/3", 0.25], ["C", "2a", 0, 0, 0]], "relaxed_in": "optB86b-vdW", "starting_structure": "a calculated one from the Materials Project"}, "values": {"bulk_modulus_in_GPa": 163, "shear_modulus_in_GPa": 111, "Young's_modulus_in_GPa": 271}, "notes_on_the_results": {"notes": ["Elastic constants in GPa (atoms relaxed under strains of about 2%, x along a and y in the plane of a and b): C₁₁ = 296, C₁₂ = 81.1, C₁₃ = 103, C₃₃ = 301, C₄₄ = 124.", "A polycrystal, by Hill's mean: bulk modulus 163 GPa, shear modulus 111 GPa, Young's modulus 271 GPa, Poisson's ratio 0.22."]}, "run_times": {"this_calculation": ["The learned potential PET-OMat, finite-difference Hessian to precondition DFT's relaxation, 4 runs (8 atoms): 9 to 12 s each on 4 vCPUs (AMD EPYC), summing to 42 s.", "VASP, optB86b-vdW relaxation in a fixed cell for the elastic constants, 4 runs (8 atoms, 2,904 k-points, 3 steps): 6.8 to 54 min each on 16 vCPUs, summing to 2.0 h.", "Together these used 32 vCPU-hours."]}}